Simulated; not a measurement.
{"formula": "Ba2Au3Al", "space_group": "Pmm2", "property": "Mössbauer parameters", "of": {"nucleus": "197Au"}, "method": {"name": "r²SCAN", "program": "dft", "known_error": "Those of linear gold(I) were 11 to 38% too small, and those of square-planar gold(III) up to 1.9 mm/s off, most of all where the measured one is near zero."}, "notes": ["Spin–orbit coupling is left out, which can move the gradients at and beside Au. In our tests it moved some heavy elements' by next to nothing, and Bi's in Bi₂Se₃ by over half.", "Where the asymmetry is near 1, the signs and Vzz's axis say little.", "The line was fitted to shifts from −1.47 to +2.45 mm/s, so one outside that range may be further off."], "structure": {"cell": {"a": 4.427, "b": 4.705, "c": 8.2}, "sites": [["Ba", "1a", 0, 0, 0], ["Ba", "1b", 0, 0.5, 0.471], ["Au", "1c", 0.5, 0, 0.3264], ["Au", "1c", 0.5, 0, 0.6764], ["Au", "1d", 0.5, 0.5, 0.1193], ["Al", "1d", 0.5, 0.5, 0.8054]], "relaxed_in": "r²SCAN", "starting_structure": "a calculated one from the Alexandria database"}, "values": {"sites": {"Au1": {"isomer_shift_mm_per_s": null, "quadrupole_splitting_mm_per_s": 3.33, "Vzz_1e21_V_per_m2": 31.4, "asymmetry": 0.01, "Vzz_axis": "along a"}, "Au2": {"isomer_shift_mm_per_s": null, "quadrupole_splitting_mm_per_s": 3.9, "Vzz_1e21_V_per_m2": 32.7, "asymmetry": 0.89, "Vzz_axis": "along a"}, "Au3": {"isomer_shift_mm_per_s": null, "quadrupole_splitting_mm_per_s": 3.64, "Vzz_1e21_V_per_m2": 31.7, "asymmetry": 0.72, "Vzz_axis": "along a"}}}, "ground_state": {"method": "r²SCAN", "program": "dft", "energy_above_hull_meV_per_atom": 43, "magnetic_order": "none"}, "notes_on_the_results": {"notes": ["The parameters are for atoms at rest. Velocities are for the γ ray of 77.3 keV. The splitting has the sign of eQVzz, for the ground level's tabulated quadrupole moment Q of +547 mb (Stone, IAEA, INDC(NDS)-0833, 2021). A site's number counts its element's sites in the structure's order.", "At Au1 the isomer shift comes out as +5.81 mm/s.", "At Au2 the isomer shift comes out as +5.57 mm/s.", "At Au3 the isomer shift comes out as +6.21 mm/s.", "By Löwdin's projections in the DFT code, Au1's d orbitals hold 9.74 electrons, and dxy + dx²−y² − (dxz + dyz)/2 − dz² is 0.00, with z along the axis of Vzz; Au2's d orbitals hold 9.67 electrons, and dxy + dx²−y² − (dxz + dyz)/2 − dz² is −0.05, with z along the axis of Vzz; Au3's d orbitals hold 9.69 electrons, and dxy + dx²−y² − (dxz + dyz)/2 − dz² is −0.02, with z along the axis of Vzz. These counts move charge from anions to cations, so they compare only between sites with like neighbours, and to about 0.03 electron. A positive imbalance makes Vzz more positive, but uneven p orbitals, which aren't counted, often outweigh it.", "The isomer shift is against a source in Pt, from the density at the nucleus by a straight line that is fitted to the measured shifts of 12 sites. It misses those by nearly a fifth of their range, so the shift isn't given as a value."]}, "run_times": {"this_property": ["r²SCAN single point with electric field gradients (6 atoms, 2,184 k-points): 1.8 min on 4 vCPUs (Intel Xeon).", "r²SCAN single point with electric field gradients on a coarser k-mesh as a check (6 atoms, 1,100 k-points): 34 s on 4 vCPUs (Intel Xeon).", "r²SCAN single point (6 atoms, 540 k-points): 28 s on 4 vCPUs (AMD EPYC).", "Together these used 11 vCPU-minutes."]}}